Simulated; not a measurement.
{"formula": "Er2CrS4", "space_group": "Pca2_1", "property": "altermagnetism and spin splitting", "method": {"name": "r²SCAN", "program": "our DFT code", "known_error": "Its classing of a given order agreed with a second analysis for all 137 antiferromagnets in our tests, and r²SCAN overstated the largest splitting by 40% in the one metal that we set against photoemission (Yang et al., arXiv:2405.12575)."}, "notes": ["These values belong to the calculated collinear order, which may well not be the real one, and another order would have others.", "The class leaves out the moments of the 4f electrons that are held in the core, and so holds only while those have no order of their own.", "The remaining notes are on the crystal's structure and ground state.", "Er is calculated as trivalent, with its 4f electrons held in the core, so their moment and levels are left out. Its PAW file is pslibrary's, regenerated with an added f projector that was set by agreement with VASP.", "r²SCAN can choose the wrong magnetic order, or give one to a crystal that really has none.", "r²SCAN puts the magnetic metals Cr, Fe and Co too low in energy beside many of their compounds, so this crystal's energy above the hull may be too high."], "caution": "The crystal's structure or ground state is in some doubt; see the notes after the results.", "values": {"is_altermagnet_without_4f_moments": true, "largest_spin_moment_within_a_sphere_without_4f_moments_μB": 3.42, "wave_type": "d", "mean_splitting_in_the_top_1_eV_of_filled_states_eV": 0.003, "mean_splitting_in_the_bottom_1_eV_of_empty_states_eV": 0.007, "largest_splitting_in_those_filled_states_eV": 0.028, "is_clearly_below_other_sorts_of_order": false, "best_other_order_less_best_altermagnet_meV_per_magnetic_atom": 0.8}, "structure": {"cell": {"a": 12.497, "b": 7.452, "c": 12.477}, "sites": [["Er", "4a", 0.1076, 0.1132, 0], ["Er", "4a", 0.1286, 0.6146, 0.3608], ["Er", "4a", 0.1343, 0.8649, 0.6963], ["Er", "4a", 0.135, 0.3649, 0.693], ["Cr", "4a", 0.11, 0.6149, 0.9932], ["Cr", "4a", 0.1272, 0.1166, 0.3637], ["S", "4a", 0.0087, 0.1166, 0.8081], ["S", "4a", 0.0287, 0.6151, 0.5551], ["S", "4a", 0.0266, 0.6173, 0.8171], ["S", "4a", 0.0513, 0.1168, 0.5476], ["S", "4a", 0.2095, 0.1138, 0.1873], ["S", "4a", 0.2116, 0.6157, 0.1638], ["S", "4a", 0.2253, 0.8543, 0.9146], ["S", "4a", 0.2386, 0.3508, 0.9081]], "relaxed_in": "r²SCAN", "starting_structure": "a measured one from the Crystallography Open Database"}, "ground_state": {"method": "r²SCAN", "program": "our DFT code", "energy_above_hull_meV_per_atom": 24, "magnetic_order_without_4f_moments": "antiferromagnetic"}, "notes_on_the_results": {"notes": ["In the calculated order, spins are opposed in all of the Cr1–Cr2 pairs at 3.92 Å and in none at 5.21 Å. An element's sites are numbered as they come in the structure. The real crystal's pattern can be another.", "It is an altermagnet, of d-wave type. No translation or inversion takes one spin's atoms to the other's, but a glide reflection does. So the two spins' bands are split, with a sign that changes across two surfaces through Γ. Of the orders that were searched, the best that isn't an altermagnet lies 2.4 meV per Cr higher. An order that alternates from cell to cell is no altermagnet. For each of the 7 distinct ways to double the cell, the one that is most like this order was also run, with no atom moved from this order's own relaxed structure. The lowest of those, which alternates across the (001) planes, lies within 1 meV per Cr of it, which is too close to rank. The energy that is given for the best other order counts the lowest of the doubled cells too.", "The splittings leave out spin–orbit coupling, and are between each band and the same band of the other spin at its k-point. A mean splitting is over a mesh of 251 k-points that is skewed to keep off the planes where symmetry allows no splitting. The largest splitting found in the top 1 eV of the filled states is 0.028 eV, between −0.46 and −0.44 eV from the valence top, at a point near k = (0.29, 0.47, 0.07). Bands are paired in order of energy, which understates a splitting where they cross. Here k is in the reciprocal axes of the conventional cell.", "The remaining notes are on the crystal's structure and ground state.", "Calculated moments can open a gap as narrow as this crystal's in one that is really a metal, as r²SCAN's do in TaSe₂, though a real gap may also be wider."]}, "run_times": {"this_property": ["Our DFT code, r²SCAN single point with band energies (56 atoms, 45 k-points, bands at 125 k-points, spin-polarised): 6.4 min on 16 vCPUs (Intel Xeon).", "Our DFT code, r²SCAN single point, 8 runs (spin-polarised): from 65 s (56 atoms, 16 k-points) to 3.9 min (112 atoms, 8 k-points) on 16 vCPUs, summing to 17 min.", "Together these used 6.3 vCPU-hours."]}}